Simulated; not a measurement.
{"formula": "AgRhO3", "space_group": "Pmma", "property": "orbital make-up of the electronic states", "method": {"name": "r²SCAN, with Löwdin's projections of the states", "program": "our DFT code", "known_error": "In our tests on 61 crystals, our DFT code and VASP agreed within 0.05 eV on a centre and 1 point on a share nine times in ten, but another choice of orbitals often changes a share by 10 to 60% of itself, and typically moves a centre by 0.1 eV, or by 0.3 for an early metal's d and 0.7 for a metal's p."}, "notes": ["Our DFT code projects the states on free atoms' orbitals, made orthogonal by Löwdin's method, and our own script averages over energy, so counts and shares are approximate.", "A shell's centre is the mean energy of the middle 80% of its filled states, over all its element's atoms, and its marks are the means around their 10% and 90% points. Its count includes its share of the bonds, so a formally empty shell has one too.", "What a shell has below the lowest energy that is counted, as in the 2s bands of N, O and F, is left out, so its count can be short.", "Energies are from the Fermi level, and states are counted down to −12 eV. A shell may have gaps between its marks, so its centre is a mean and needn't be a level. Weight in a distant band can pull a mark far out, and the centre too.", "Densities of states are of both spins, and are converged to about 5%, except beside narrow peaks and in dips. Those at the Fermi level are averaged over about 0.1 eV, so beside a steep edge they take in its tail.", "The rest of the states lies in shells that aren't named, such as most elements' outer s, or in no orbital, as between the atoms. Most metals' empty p shells aren't projected on, so their neighbours' counts and shares take in part of that weight.", "The remaining notes are on the crystal's structure and ground state.", "Without a U, r²SCAN can turn an insulating oxide or halide with moments into a metal.", "r²SCAN can give a metal moments that are too large, or that the real one lacks, and can choose the wrong order."], "caution": "The crystal's structure or ground state is in some doubt; see the notes after the results.", "structure": {"cell": {"a": 7.216, "b": 3.046, "c": 5.292}, "sites": [["Ag", "2e", 0.25, 0, 0.4859], ["Rh", "2b", 0, 0.5, 0], ["O", "2f", 0.25, 0.5, 0.1251], ["O", "4i", 0.0302, 0, 0.7577]], "relaxed_in": "r²SCAN", "starting_structure": "a calculated one from the Alexandria database"}, "values": {"filled_shells": {"Ag 4d": {"electrons_per_atom": 9.5, "centre_eV": -3.18, "lower_mark_eV": -5.3, "upper_mark_eV": -1.5}, "Rh 4d": {"electrons_per_atom": 6.9, "centre_eV": -3.31, "lower_mark_eV": -6.7, "upper_mark_eV": -0.4}, "O 2p": {"electrons_per_atom": 4.8, "centre_eV": -3.97, "lower_mark_eV": -6.6, "upper_mark_eV": -0.9}}, "states_at_the_fermi_level_per_eV_per_atom": 0.57, "mean_states_per_eV_per_atom_in_ranges_from_the_fermi_level": {"−1.5 to 0 eV": 0.78, "−0.3 to 0 eV": 0.73, "0 to 0.3 eV": 0.45, "0 to 1.5 eV": 0.27}, "shares_at_the_fermi_level_percent": {"O 2p": 45, "Rh 4d": 39, "Ag 4d": 12, "the rest": 4}, "states_at_the_fermi_level_per_eV_per_atom_of_its_element": {"Ag 4d": 0.34, "Rh 4d": 1.11, "O 2p": 0.43}}, "ground_state": {"method": "r²SCAN", "program": "our DFT code", "energy_above_hull_meV_per_atom": 64, "magnetic_order": "antiferromagnetic", "kind_of_order_is_decided_in_this_method": false}, "notes_on_the_results": {"notes": ["Within 1.5 eV of the Fermi level the density of states, per eV and atom and averaged over about 0.1 eV, is highest (0.91) at −0.45 eV. Within 1.5 eV of the Fermi level it is lowest (0.000) at the upper end of that range.", "The remaining notes are on the crystal's structure and ground state.", "The magnetic order is undecided, since the lowest states are too close to rank with confidence."]}, "run_times": {"this_property": ["Our DFT code, r²SCAN single point with density of states (20 atoms, 240 k-points, 1,386-point k-mesh for the density of states, spin-polarised): 83 s on 16 vCPUs (AMD EPYC)."]}}